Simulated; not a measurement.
{"formula": "ScTiNi2H6", "space_group": "Amm2", "property": "orbital make-up of the electronic states", "method": {"name": "r²SCAN, with Löwdin's projections of the states", "program": "our DFT code", "known_error": "In our tests on 61 crystals, our DFT code and VASP agreed within 0.05 eV on a centre and 1 point on a share nine times in ten, but another choice of orbitals often changes a share by 10 to 60% of itself, and typically moves a centre by 0.1 eV, or by 0.3 for an early metal's d and 0.7 for a metal's p."}, "notes": ["Our DFT code projects the states on free atoms' orbitals, made orthogonal by Löwdin's method, and our own script averages over energy, so counts and shares are approximate.", "A shell's centre is the mean energy of the middle 80% of its filled states, over all its element's atoms, and its marks are the means around their 10% and 90% points. Its count includes its share of the bonds, so a formally empty shell has one too.", "Energies are from the Fermi level, and states are counted down to −12 eV, or −17 for Sc 3d and Ti 3d. A shell may have gaps between its marks, so its centre is a mean and needn't be a level. Weight in a distant band can pull a mark far out, and the centre too.", "Densities of states are of both spins, and are converged to about 5%, except beside narrow peaks and in dips. Those at the Fermi level are averaged over about 0.1 eV, so beside a steep edge they take in its tail.", "The rest of the states lies in shells that aren't named, such as most elements' outer s, or in no orbital, as between the atoms. Most metals' empty p shells aren't projected on, so their neighbours' counts and shares take in part of that weight.", "The d shell of Sc is wide enough to take in part of the neighbours' states, so its weight in the filled states and at the Fermi level can be too high."], "structure": {"cell": {"a": 4.248, "b": 3.333, "c": 10.249}, "sites": [["Sc", "2a", 0, 0, 0], ["Ti", "2b", 0.5, 0, 0.2819], ["Ni", "2a", 0, 0, 0.7146], ["Ni", "2b", 0.5, 0, 0.5711], ["H", "2a", 0, 0, 0.2154], ["H", "2b", 0.5, 0, 0.0834], ["H", "4c", 0.2635, 0, 0.4468], ["H", "4c", 0.2727, 0, 0.8222]], "relaxed_in": "r²SCAN", "starting_structure": "a calculated one, made by putting other elements into a structure from the Materials Project or the Crystallography Open Database and relaxing it with the learned potential PET-OMat"}, "values": {"filled_shells": {"Sc 3d": {"electrons_per_atom": 2.0, "centre_eV": -3.41, "lower_mark_eV": -7.2, "upper_mark_eV": -0.3}, "Ti 3d": {"electrons_per_atom": 3.0, "centre_eV": -2.71, "lower_mark_eV": -6.7, "upper_mark_eV": -0.2}, "Ni 3d": {"electrons_per_atom": 8.9, "centre_eV": -2.25, "lower_mark_eV": -4.4, "upper_mark_eV": -0.8}, "H 1s": {"electrons_per_atom": 1.2, "centre_eV": -6.55, "lower_mark_eV": -9.0, "upper_mark_eV": -3.3}}, "states_at_the_fermi_level_per_eV_per_atom": 0.31, "mean_states_per_eV_per_atom_in_ranges_from_the_fermi_level": {"−1.5 to 0 eV": 0.38, "−0.3 to 0 eV": 0.46, "0 to 0.3 eV": 0.24, "0 to 1.5 eV": 0.3}, "shares_at_the_fermi_level_percent": {"Ni 3d": 42, "Ti 3d": 33, "Sc 3d": 15, "H 1s": 6, "the rest": 5}, "states_at_the_fermi_level_per_eV_per_atom_of_its_element": {"Sc 3d": 0.45, "Ti 3d": 1.03, "Ni 3d": 0.64, "H 1s": 0.029}}, "ground_state": {"method": "r²SCAN", "program": "our DFT code", "energy_above_hull_meV_per_atom": 12, "magnetic_order": "none"}, "notes_on_the_results": {"notes": ["Within 1.5 eV of the Fermi level the density of states, per eV and atom and averaged over about 0.1 eV, is highest (0.58) at −0.50 eV. It stays above half of that from −0.68 to +0.03 eV. Within 1.5 eV of the Fermi level it is lowest (0.14) at −0.85 eV."]}, "run_times": {"this_property": ["Our DFT code, r²SCAN single point with density of states (10 atoms, 1,089 k-points, 7,056-point k-mesh for the density of states): 18 s on 16 vCPUs (AMD EPYC)."]}}